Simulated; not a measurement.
{"formula": "LaZnSbO", "space_group": "P4/nmm", "property": "infrared spectrum", "method": {"name": "r²SCAN, from the harmonic vibrations at Γ and the Born charges", "program": "dft", "known_error": "In our tests of r²SCAN on 200 measured infrared and Raman lines of 41 crystals, half of the frequencies were within 1.6% and nine in ten within 7%, soft ones worst, but no intensity was compared with a measurement."}, "notes": ["By symmetry, the optical modes are 2A1g + 2B1g + 4Eg, seen in Raman spectra alone; and 3A2u + 3Eu, seen in infrared spectra alone.", "The lines are at their harmonic, transverse frequencies. Stability away from Γ wasn't calculated. Only some are described one by one, mostly the strongest. Intensities are areas, averaged over directions and for a mole of the formula as it's written. A relative one has the largest as 100, and is null where symmetry forbids the line. Brackets give the direction of the field that is absorbed. Only the main shares of the kinetic energy are given. A line with no motion named may still stretch bonds.", "The remaining notes are on the crystal's structure and ground state.", "With spin–orbit coupling a gap in r²SCAN is usually too narrow, so it needn't be nearer the real one than the gap without."], "caution": "Some of these results are doubtful; see the notes after them.", "structure": {"origin_choice": 2, "cell": {"a": 4.227, "c": 9.605}, "sites": [["La", "2c", 0.25, 0.25, 0.3797], ["Zn", "2a", 0.75, 0.25, 0], ["Sb", "2c", 0.25, 0.25, 0.8226], ["O", "2b", 0.75, 0.25, 0.5]], "relaxed_in": "r²SCAN", "starting_structure": "a calculated one from the Materials Project"}, "values": {"infrared_active_lines": 6, "strongest_line_cm-1": null}, "ground_state": {"method": "r²SCAN", "program": "dft", "energy_above_hull_meV_per_atom": 0, "magnetic_order": "none"}, "notes_on_the_results": {"notes": ["In r²SCAN the least direct gap is only 0.20 eV, which is too small for us to rely on the response to a field. So the spectrum's numbers are only as calculated, and none but the number of lines counts as a value.", "Of the other modes, the infrared spectrum allows the one at 57 cm⁻¹, and forbids those at 120, 120, 145, 155, 174, 291 and 385 cm⁻¹.", "The Born charges, as means over directions and each element's atoms, are 5.07 for La, 1.67 for Zn, −3.00 for Sb and −3.74 for O.", "The highest longitudinal wave lies at 497 cm⁻¹.", "Spin–orbit coupling closes the gap in r²SCAN, so these values, which leave it out, may be far off.", "The remaining notes are on the crystal's structure and ground state.", "In r²SCAN, a gap as narrow as this crystal's is often half the real one, or less."]}, "run_times": {"this_property": ["r²SCAN DFPT Γ-point phonons, permittivity and Born charges with their ground state (8 atoms, 256 k-points, 1,024-point k-mesh for the field's response in a reduced basis): 2.2 min on 16 vCPUs (AMD EPYC)."]}}